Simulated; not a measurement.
{"formula": "Cs2Pu3S6", "space_group": "C2/m", "property": "electric field gradients and quadrupole couplings", "method": {"name": "r²SCAN+rVV10", "program": "dft", "known_error": "In our tests on 74 crystals, none a known magnet or with a U, 83 quadrupole couplings lay typically 10% from the measured ones, but small ones can be far off, and in four salts with nearly degenerate d orbitals Fe's Mössbauer splittings were mostly 1.6 to 3 times too large."}, "notes": ["The gradients are for atoms at rest. Vzz is the tensor's principal value of largest size. A coupling is the size of eQVzz/h, for the isotope's tabulated quadrupole moment Q (Stone, IAEA, INDC(NDS)-0833, 2021). A site's number counts its element's sites in the structure's order.", "Spin–orbit coupling is left out, which can move the gradients at and beside Pu. In our tests it moved some heavy elements' by next to nothing, and Bi's in Bi₂Se₃ by over half.", "The gradients are those of the magnetic state, whose order, uneven filling of the orbitals or slight distortion can give a site a gradient or an asymmetry that the structure's symmetry forbids. Where it makes a site's atoms differ, the largest is given. An NQR line leaves out the hyperfine field of that order, which would split it.", "The remaining notes are on the crystal's structure and ground state.", "A partly filled 5f shell has several states in r²SCAN, and a calculation can end in one that is up to 0.1 eV per atom above the lowest, with another gap and another ranking of the magnetic orders.", "r²SCAN puts the filled 5f levels of plutonium too high and the empty ones too low, so the real gap may be much wider than r²SCAN's.", "r²SCAN+rVV10 can choose the wrong magnetic order, or give one to a crystal that really has none."], "caution": "Some of these results are doubtful; see the notes after them.", "structure": {"cell": {"a": 7.104, "b": 12.248, "c": 8.432, "beta": 106.07}, "sites": [["Cs", "4g", 0, 0.1661, 0], ["Pu", "2c", 0, 0, 0.5], ["Pu", "4h", 0, 0.3341, 0.5], ["S", "4i", 0.2757, 0, 0.3236], ["S", "8j", 0.2263, 0.1694, 0.6771]], "relaxed_in": "r²SCAN+rVV10", "starting_structure": "a calculated one from the Alexandria database"}, "values": {"sites": {"Cs": {"Vzz_1e21_V_per_m2": -12.5, "asymmetry": 0.02, "isotope": "133Cs", "quadrupole_coupling_size_MHz": 1.04, "highest_NQR_line_MHz": 0.223}, "Pu1": {"Vzz_1e21_V_per_m2": null}, "Pu2": {"Vzz_1e21_V_per_m2": null}, "S1": {"Vzz_1e21_V_per_m2": 0.75, "asymmetry": 0.64, "Vzz_axis": "along b", "isotope": "33S", "quadrupole_coupling_size_MHz": 1.26, "highest_NQR_line_MHz": 0.674}, "S2": {"Vzz_1e21_V_per_m2": 0.48, "asymmetry": 0.72, "Vzz_axis": "at 78° to its shortest bond (to Pu)", "isotope": "33S", "quadrupole_coupling_size_MHz": 0.802, "highest_NQR_line_MHz": 0.434}}}, "ground_state": {"method": "r²SCAN+rVV10", "program": "dft", "energy_above_hull_meV_per_atom": 0, "magnetic_order": "ferromagnetic", "kind_of_order_is_decided_in_this_method": false}, "notes_on_the_results": {"notes": ["In 10²¹ V/m², Vzz comes out as +22.8 (asymmetry 0.33) at Pu1 and +29.1 (asymmetry 0.75) at Pu2. That isn't given as a value, since the f shell may be partly filled, and this calculation can't be relied on for which of its orbitals are filled.", "By Löwdin's projections, S1's p orbital along the axis of Vzz holds 1.50 electrons, and the two across it 1.53 each on average; S2's p orbital along the axis of Vzz holds 1.52 electrons, and the two across it 1.53 each on average. These counts move charge from anions to cations, so they compare only between sites with like neighbours, and to about 0.03 electron. In our tests an imbalance of under 0.2 electron followed the gradient poorly.", "The remaining notes are on the crystal's structure and ground state.", "The ground state's moments on plutonium are the spins alone, without the orbital moments that spin–orbit coupling brings. The real moments on plutonium, and their order, may be quite different, or they may vanish.", "The magnetic order is undecided, since the lowest states are too close to rank with confidence."]}, "run_times": {"this_property": ["r²SCAN+rVV10 single point with electric field gradients, 2 runs (11 atoms, spin-polarised): 2.3 min (240 k-points) and 2.8 min (567 k-points) on 16 vCPUs (AMD EPYC).", "r²SCAN+rVV10 single point (11 atoms, 288 k-points, spin-polarised): 3.2 min on 16 vCPUs (AMD EPYC).", "Together these used 2.2 vCPU-hours."]}}